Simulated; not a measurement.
{"formula": "SrMnPF", "space_group": "P4/nmm", "property": "Bader charges", "method": {"name": "r²SCAN, with Bader's analysis of the density", "program": "our DFT code", "known_error": "In our tests on over 100 crystals, our DFT code's and VASP's mean charges of an element differed by 0.01 e in the median, and by about 0.3 e at most, in perchlorates, where our DFT code's match a calculation with all the electrons."}, "notes": ["A Bader charge is not an oxidation state: in a salt it's usually smaller, and in an alloy it also counts how the atoms share the space.", "Our own script averages the atoms' charges, and gives any maximum of the density on a bond between two like atoms of a non-metal or metalloid to those atoms.", "The remaining notes are on the crystal's structure and ground state.", "r²SCAN can choose the wrong magnetic order, or give one to a crystal that really has none."], "caution": "The crystal's structure or ground state is in some doubt; see the notes after the results.", "structure": {"origin_choice": 2, "cell": {"a": 4.038, "c": 8.968}, "sites": [["Sr", "2c", 0.25, 0.25, 0.3419], ["Mn", "2a", 0.75, 0.25, 0], ["P", "2c", 0.25, 0.25, 0.8455], ["F", "2b", 0.75, 0.25, 0.5]], "relaxed_in": "r²SCAN", "starting_structure": "a calculated one from the Materials Project"}, "values": {"mean_charges_e": {"Sr": 1.61, "Mn": 0.81, "P": -1.56, "F": -0.87}, "mean_basin_volumes_Å3": {"Sr": 17.3, "Mn": 13.0, "P": 28.7, "F": 14.1}}, "ground_state": {"method": "r²SCAN", "program": "our DFT code", "energy_above_hull_meV_per_atom": 0, "magnetic_order": "antiferromagnetic"}, "notes_on_the_results": {"notes": ["The remaining notes are on the crystal's structure and ground state.", "Without a U, the gap in r²SCAN of a compound with moments on an open d shell can be several times too narrow."]}, "run_times": {"this_property": ["Our DFT code, r²SCAN single point with Bader charges (8 atoms, 294 k-points, spin-polarised): 43 s on 4 vCPUs (AMD EPYC)."]}}